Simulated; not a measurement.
{"title": "Ligand exchange on a hydrogen-ended face, on Si(111), with one H on each top Si atom: GaMe₃ binds at Si–H and loses Me as CH₄", "sort": "ligand exchange on a hydrogen-ended face", "process": "Steps of this sort occur in a precursor's half-cycle of atomic layer deposition. These molecules and this surface are one of many combinations that were calculated for comparison, and need not be a working process.", "equation": "Si–H* + GaMe₃ → Si–GaMe₂* + CH₄", "notation": "A star marks what is bound to the surface. Me is methyl.", "surface": "Si(111), with one H on each top Si atom", "molecules": ["GaMe₃, trimethylgallium (TMGa)", "CH₄, methane"], "series": [{"series": "on several surfaces: GaMe₃ binds at X–H and loses Me as CH₄", "what_changes": "the surface", "here": "Si(111), with one H on each top Si atom"}, {"series": "on Si(111), with one H on each top Si atom: MMe₃ binds at Si–H and loses Me as CH₄", "what_changes": "the central atom M", "here": "Ga"}], "method": {"slab": "The slab was cut from the bulk crystal, with 3 bilayers and an H-capped back. The lowest bilayer and its H are held. The cell has r²SCAN+rVV10's own lattice constants. For this record DFT relaxed all but the 27 held atoms of the slab's 72 (Si₅₄H₁₈), in a periodic cell of 11.53 by 11.53 Å at 120° (1.15 nm²) that is 25 Å high. Any DFT that went into making the slab beforehand, as for its lattice constants, was done in our DFT code, another plane-wave PAW code.", "dft": "Plane-wave PAW DFT in VASP 6.6.1, with a cutoff of 500 eV, a 2×2 mesh of k-points shifted from Γ by 0.5 and 0.5 of a step, Gaussian smearing of 0.01 eV and a dipole correction. Each gas is one molecule in a box, at the same cutoff. The PAW datasets are VASP's C_GW_new, Ga_d, H_GW and Si, whose projectors are applied in real space on slabs. Structures were converged on r²SCAN+rVV10's own forces, to 0.03 eV/Å unless a doubt says otherwise, by our optimiser, in which a learned potential only chooses the next point. Each energy is then a single point from a fresh start, with its total moment held at a whole number. Where a closed shell on a slab had orbitals that polarise easily, or a narrow gap, a start with opposed moments was tried too, and a triplet if that won, if the gap was narrow or, in r²SCAN+rVV10, if one atom had filled and empty levels close together. A molecule with a small gap was tried at other total moments. Other methods began from r²SCAN+rVV10's moments, and on a slab kept an open shell's total. The lowest state is given, and that search can miss a lower one. The values in HSE06-D3(BJ), rev-vdW-DF2 and RPBE are such single points on r²SCAN+rVV10's structures, and not those methods' own minima or saddles. RPBE has no dispersion term, so can put a state that dispersion binds, as it does a large adsorbed molecule, far too high. Short launches in RPBE start each run, seed its spins, and print the charges of r²SCAN+rVV10's orbitals, which they then hold still. Their energies and forces, of which VASP can warn, aren't used.", "search": "Paths were searched with the potential PET-MAD (PET-MAD-S 1.6, learned from r²SCAN without spin), with D3(BJ) added. From 2 choices of reacting atoms it relaxed 220 poses with the bonds half made, tried to climb from 32 of them to saddles, and drove the bonds from 20 other starts, and found 20 paths, repeats included. A second learned potential made 146 further searches for saddles and relaxed 200 poses of the adsorbed gas. 4 of the lowest paths were then tried in DFT. The record gives one that runs downhill from the gas if there is one, and otherwise the lowest, preferring those without side reactions. Each saddle has a negative curvature in DFT, and was followed down on both sides. A lower path, or another reaction altogether, may exist. Any barrier between the gas and the path's start wasn't searched for in DFT.", "clusters": "A value “on a cluster” is the slab's in HSE06-D3(BJ), plus the named method's less HSE06-D3(BJ)'s on C3H19GaSi4, which is cut from each structure around the reacting atoms, with H on its 9 cut bonds. A gas is its own cluster. Those runs are PySCF's, all-electron and scalar-relativistic (X2C), with density fitting and no counterpoise correction. The functionals are in x2c-TZVPPall with added diffuse functions, and the VV10 and rVV10 terms are evaluated on densities that were converged without them. CCSD(T) is on restricted Hartree–Fock orbitals in x2c-TZVPPall, with a frozen core, and without the empty natural orbitals that MP2 and HSE06 hardly fill. MP2 adds those orbitals and the step to x2c-QZVPPall with diffuse functions, without extrapolating. Whatever the cluster leaves out, such as most of a molecule's binding by dispersion, stays the hybrid's. As a test of the cut, the change from r²SCAN+rVV10 to HSE06-D3(BJ) in the barrier differs by 0.01 eV between cluster and slab, or 1% of that value. In six other cases, ωB97M-V's values on a cluster lay a mean 0.07 eV (6%) from its values on the whole slab in our DFT code, mostly binding more, and 0.19 eV (25%) for one adsorption.", "zero_point_terms": "They are harmonic, from the vibrations of 18 atoms at and around the reacting bonds, with all the others held. Each is for r²SCAN+rVV10's own states, and needn't suit a method whose value is between others. DFT's are from central differences of 0.03 Å, which soften the turning of an X–H, so that a free H₂'s or HF's reads up to about 200i cm⁻¹. "}, "known_errors": ["This sort of step hasn't been checked against measurements. Where 17 of our saddles' energies from the gas were set against experiments, mostly for small molecules on silicon and metals, r²SCAN+rVV10 was off by 0.38 eV on average (70% of their mean size), and too low in 16. On the same structures the error was 0.30 eV (55%) in rev-vdW-DF2, 0.28 eV (51%) in RPBE. These checks, and any counts of repeated searches, are from calculations in our DFT code, another code. On our DFT code's structures for 81 cases, VASP's barriers and energies differed from that code's by a mean 0.016 eV in r²SCAN+rVV10 (1.4% of their mean size), by 0.009 eV or less in HSE06-D3(BJ) and RPBE (under 1%), and by 0.031 eV in rev-vdW-DF2 (3%). In the 38 quickest of 64 cases that were repeated whole, r²SCAN+rVV10's values differed by a median 0.013 eV (1%). But three of those searches ended with another path or site, and had values up to fourfold, or 1.5 eV, apart.", "In 97 random steps of this kind, searched with one potential, a second search with twice the tries found a path more than 0.1 eV lower, or one with no barrier, in 16, where barriers averaged 0.9 eV. Three slower ones hadn't ended, and neither search can find a mechanism that wasn't among its routes.", "In our DFT code, a finer k-mesh moved barriers and reaction energies by under 0.01 eV on average (under 1%), and by 0.17 eV at most.", "Energies are electronic ones, extrapolated to no smearing, with no zero-point, thermal or entropy terms and no spin–orbit coupling. They hold for this slab and coverage, and the slab's size wasn't varied for this case."], "reacting_bonds": {"site_and_mechanism": "at a SiH bonded to three Si, with that group's own hydrogen", "bonds_to_form": ["H67–C74", "Ga73–Si49"], "bonds_to_break": ["Si49–H67", "Ga73–C74"]}, "outcome": "One saddle was found on the path.", "values": [{"quantity": "barrier", "definition": "The energy of the saddle less that of the path's start.", "eV": {"r²SCAN+rVV10": 1.11, "CCSD(T) on a cluster": 1.4, "HSE06-D3(BJ)": 1.18, "rev-vdW-DF2": 1.09, "RPBE": 1.4, "ωB97M-V on a cluster": 1.46}, "agreement": "The slab's 3 methods with dispersion span 0.09 eV, or 8% of r²SCAN+rVV10's value.", "zero_point_term_to_add_eV": {"r²SCAN+rVV10": 0.01}}, {"quantity": "saddle's energy from the gas", "definition": "The energy of the saddle less that of the reactants apart. It's negative where the saddle lies below the gas's level.", "eV": {"r²SCAN+rVV10": 0.72, "CCSD(T) on a cluster": 0.93, "HSE06-D3(BJ)": 0.67, "rev-vdW-DF2": 0.69, "RPBE": 1.59, "ωB97M-V on a cluster": 1.01}, "agreement": "The slab's 3 methods with dispersion agree on the sign, and span 0.05 eV, or 7% of r²SCAN+rVV10's value. RPBE, without dispersion, has the same sign as r²SCAN+rVV10.", "zero_point_term_to_add_eV": {"r²SCAN+rVV10": 0.03}}, {"quantity": "reverse barrier", "definition": "The energy of the saddle less that of the path's end.", "eV": {"r²SCAN+rVV10": 1.8, "CCSD(T) on a cluster": 2.03, "HSE06-D3(BJ)": 1.88, "rev-vdW-DF2": 1.74, "RPBE": 1.96, "ωB97M-V on a cluster": 2.08}, "agreement": "The slab's 3 methods with dispersion span 0.14 eV, or 8% of r²SCAN+rVV10's value.", "zero_point_term_to_add_eV": {"r²SCAN+rVV10": -0.1}}, {"quantity": "largest rise", "definition": "Each method's own largest rise from one state to a later one, between the reactants and the products, among the states that it calculated. In r²SCAN+rVV10 it's from the path's start to the saddle.", "eV": {"r²SCAN+rVV10": 1.11, "CCSD(T) on a cluster": 1.4, "HSE06-D3(BJ)": 1.18, "rev-vdW-DF2": 1.09, "RPBE": 1.59, "ωB97M-V on a cluster": 1.46}, "agreement": "The slab's 3 methods with dispersion span 0.09 eV, or 8% of r²SCAN+rVV10's value.", "zero_point_term_to_add_eV": {"r²SCAN+rVV10": 0.01}}, {"quantity": "adsorption energy", "definition": "The energy of the path's start less that of the reactants apart. It's negative where the gas binds, before it reacts. Only places near the reacting sites were searched.", "eV": {"r²SCAN+rVV10": -0.39, "CCSD(T) on a cluster": -0.46, "HSE06-D3(BJ)": -0.51, "rev-vdW-DF2": -0.41, "RPBE": 0.19, "ωB97M-V on a cluster": -0.45}, "agreement": "The slab's 3 methods with dispersion agree on the sign, and span 0.12 eV, or 31% of r²SCAN+rVV10's value. RPBE, without dispersion, has the opposite sign to r²SCAN+rVV10.", "zero_point_term_to_add_eV": {"r²SCAN+rVV10": 0.02}}, {"quantity": "reaction energy", "definition": "The energy of the products apart less that of the reactants apart. It's negative where the step releases energy. The surface after was relaxed from this path's end, and may not be in its lowest form.", "eV": {"r²SCAN+rVV10": -0.93, "CCSD(T) on a cluster": -0.96, "HSE06-D3(BJ)": -1.07, "rev-vdW-DF2": -0.94, "RPBE": -0.57, "ωB97M-V on a cluster": -0.92}, "agreement": "The slab's 3 methods with dispersion agree on the sign, and span 0.14 eV, or 15% of r²SCAN+rVV10's value. RPBE, without dispersion, has the same sign as r²SCAN+rVV10.", "zero_point_term_to_add_eV": {"r²SCAN+rVV10": 0.08}}, {"quantity": "reaction energy before anything leaves", "definition": "The energy of the path's end less that of the reactants apart.", "eV": {"r²SCAN+rVV10": -1.08, "CCSD(T) on a cluster": -1.09, "HSE06-D3(BJ)": -1.21, "rev-vdW-DF2": -1.06, "RPBE": -0.38, "ωB97M-V on a cluster": -1.07}, "agreement": "The slab's 3 methods with dispersion agree on the sign, and span 0.15 eV, or 14% of r²SCAN+rVV10's value. RPBE, without dispersion, has the same sign as r²SCAN+rVV10.", "zero_point_term_to_add_eV": {"r²SCAN+rVV10": 0.12}}, {"quantity": "desorption energy of what leaves", "definition": "The energy of the products apart less that of the path's end. It includes the surface's relaxation afterwards, and no barrier to it was searched for.", "eV": {"r²SCAN+rVV10": 0.15, "CCSD(T) on a cluster": 0.14, "HSE06-D3(BJ)": 0.14, "rev-vdW-DF2": 0.12, "RPBE": -0.2, "ωB97M-V on a cluster": 0.15}, "agreement": "The slab's 3 methods with dispersion agree on the sign, and span 0.03 eV, or 20% of r²SCAN+rVV10's value. RPBE, without dispersion, has the opposite sign to r²SCAN+rVV10.", "zero_point_term_to_add_eV": {"r²SCAN+rVV10": -0.04}}], "rate_constants": {"about": "log₁₀ of rates in s⁻¹ over one saddle at one site, by harmonic transition-state theory. Each takes its method's energies, and r²SCAN+rVV10's quantum vibrations of the atoms that the zero-point terms cover, with those under 50 cm⁻¹ raised to that. The spread is that of the methods with dispersion. It isn't the whole error, since tunnelling, other paths, anharmonic motion and the other atoms' entropy are left out. None is given where a barrier is too low for the theory, or from a molecule that the method binds by under 3kT. They haven't been checked against measurements, and aren't rates of growth or etching.", "tables": [{"of": "From the gas over the saddle. It's for a free site and an ideal gas at 1 Torr, and holds while adsorbed molecules mostly desorb again. None is given where they would mostly fill the site.", "rates": [{"celsius": 100, "log10_per_second": {"r²SCAN+rVV10": -10.4, "CCSD(T) on a cluster": -13.2, "HSE06-D3(BJ)": -9.7, "rev-vdW-DF2": -9.9, "RPBE": -22.0, "ωB97M-V on a cluster": -14.2}, "spread_in_decades": 4.5}, {"celsius": 200, "log10_per_second": {"r²SCAN+rVV10": -8.1, "CCSD(T) on a cluster": -10.3, "HSE06-D3(BJ)": -7.6, "rev-vdW-DF2": -7.8, "RPBE": -17.3, "ωB97M-V on a cluster": -11.2}, "spread_in_decades": 3.6}, {"celsius": 300, "log10_per_second": {"r²SCAN+rVV10": -6.7, "CCSD(T) on a cluster": -8.5, "HSE06-D3(BJ)": -6.2, "rev-vdW-DF2": -6.3, "RPBE": -14.2, "ωB97M-V on a cluster": -9.2}, "spread_in_decades": 3.0}, {"celsius": 400, "log10_per_second": {"r²SCAN+rVV10": -5.6, "CCSD(T) on a cluster": -7.1, "HSE06-D3(BJ)": -5.2, "rev-vdW-DF2": -5.3, "RPBE": -12.0, "ωB97M-V on a cluster": -7.7}, "spread_in_decades": 2.5}]}, {"of": "From the path's start over the saddle. The molecule can desorb instead, so this doesn't rank gases by how readily they react.", "rates": [{"celsius": 100, "log10_per_second": {"r²SCAN+rVV10": -3.3, "CCSD(T) on a cluster": -7.1, "HSE06-D3(BJ)": -4.2, "rev-vdW-DF2": -3.1, "RPBE": null, "ωB97M-V on a cluster": -8.0}, "spread_in_decades": 4.9}, {"celsius": 200, "log10_per_second": {"r²SCAN+rVV10": -0.1, "CCSD(T) on a cluster": -3.2, "HSE06-D3(BJ)": -0.9, "rev-vdW-DF2": 0.0, "RPBE": null, "ωB97M-V on a cluster": -3.9}, "spread_in_decades": 3.9}, {"celsius": 300, "log10_per_second": {"r²SCAN+rVV10": 1.9, "CCSD(T) on a cluster": -0.6, "HSE06-D3(BJ)": 1.3, "rev-vdW-DF2": 2.1, "RPBE": null, "ωB97M-V on a cluster": -1.2}, "spread_in_decades": 3.3}, {"celsius": 400, "log10_per_second": {"r²SCAN+rVV10": 3.4, "CCSD(T) on a cluster": 1.2, "HSE06-D3(BJ)": 2.8, "rev-vdW-DF2": 3.5, "RPBE": null, "ωB97M-V on a cluster": 0.7}, "spread_in_decades": 2.8}]}, {"of": "Backwards from the path's end over the saddle. The molecule can desorb instead, so this doesn't rank gases by how readily they react.", "rates": [{"celsius": 100, "log10_per_second": {"r²SCAN+rVV10": -12.1, "CCSD(T) on a cluster": null, "HSE06-D3(BJ)": null, "rev-vdW-DF2": null, "RPBE": null, "ωB97M-V on a cluster": -15.8}}]}]}, "notes": ["A separate search over sites and conformers found no product of this equation alone that lies more than 0.05 eV below this path's.", "HSE06-D3(BJ)'s exact exchange is on VASP's coarser grid (PRECFOCK = Fast). "], "states": {"about": "All of these are r²SCAN+rVV10's, unless a key names another method. An atom's number is its place in the cell, and a bonded neighbour is any atom within about 1.3 times the sum of the covalent radii, which at a saddle can be a mere contact. Energies count from the surface before the step, with any arriving gas far away. An imaginary wavenumber is from DFT's curvature along a direction that the optimiser's model gave, so its size is roughly a lower limit. Stiff vibrations are the harmonic ones above 1300 cm⁻¹, of the atoms around the reacting bonds alone. A slab's gap and edges are those of the whole thin slab at its k-points, surface states and underside included, so they aren't the material's own. Those points omit Γ, so they can overstate even the slab's gap, and serve only to compare states. Where a molecule has no bound empty level, its LUMO is a state of its box. The dipole is the whole cell's, and is positive where its positive end is on top. Bader's charges are left out where their basins were doubtful, and on a slab with covalent bonds between like atoms, where their signs can mislead. Hirshfeld's are on another scale, and are usually several times smaller. ", "in_order": [{"state": "the surface before the step", "is": "a minimum", "lengths_Å": {"Si49–H67": 1.5}, "stiff_vibrations_per_cm": [2145], "bonded_neighbours_Å": {"Si49": "H67 1.50, Si40 2.35, Si39 2.35, Si37 2.35", "H67": "Si49 1.50"}, "hirshfeld_charges_e": {"Si49": 0.06, "H67": -0.07}, "gap_eV": {"r²SCAN+rVV10": 1.43, "HSE06-D3(BJ)": 1.85}, "band_edges_from_the_vacuum_eV": {"r²SCAN+rVV10": {"highest_filled": -5.05, "lowest_empty": -3.62}, "HSE06-D3(BJ)": {"highest_filled": -5.27, "lowest_empty": -3.42}}, "dipole_e_Å": 0.0}, {"state": "the arriving gas", "is": "a molecule of GaC₃H₉", "lengths_Å": {"Ga73–C74": 1.96}, "bonded_neighbours_Å": {"Ga73": "C74 1.96, C82 1.96, C78 1.96", "C74": "H77 1.09, H75 1.09, H76 1.10, Ga73 1.96"}, "hirshfeld_charges_e": {"Ga73": 0.48, "C74": -0.25}, "homo_lumo_gap_eV": {"r²SCAN+rVV10": 5.4, "HSE06-D3(BJ)": 6.14}}, {"state": "the path's start", "is": "a minimum", "energy_eV": -0.39, "lengths_Å": {"H67–C74": 3.02, "Ga73–Si49": 3.67, "Si49–H67": 1.51, "Ga73–C74": 1.97}, "bonded_neighbours_Å": {"Si49": "H67 1.51, Si40 2.34, Si39 2.34, Si37 2.35", "H67": "Si49 1.51", "Ga73": "C82 1.97, C78 1.97, C74 1.97", "C74": "H77 1.09, H75 1.09, H76 1.10, Ga73 1.97"}, "hirshfeld_charges_e": {"Si49": 0.08, "H67": -0.07, "Ga73": 0.42, "C74": -0.25}, "gap_eV": {"r²SCAN+rVV10": 1.43, "HSE06-D3(BJ)": 1.85}, "dipole_e_Å": -0.1}, {"state": "the saddle", "is": "a saddle", "energy_eV": 0.72, "lengths_Å": {"H67–C74": 1.62, "Ga73–Si49": 2.75, "Si49–H67": 1.85, "Ga73–C74": 2.16}, "angles_deg": {"Si49–H67–C74": 176, "Ga73–C74–H67": 51, "H67–Si49–Ga73": 37, "C74–Ga73–Si49": 89}, "imaginary_wavenumber_per_cm": 1081, "bonded_neighbours_Å": {"Si49": "H67 1.85, Si40 2.35, Si37 2.36, Si39 2.36, Ga73 2.75", "H67": "Ga73 1.70, Si49 1.85", "Ga73": "H67 1.70, C82 1.95, C78 1.95, C74 2.16, Si49 2.75", "C74": "H77 1.09, H75 1.09, H76 1.10, Ga73 2.16"}, "hirshfeld_charges_e": {"Si49": 0.01, "H67": -0.01, "Ga73": 0.35, "C74": -0.18}, "gap_eV": {"r²SCAN+rVV10": 1.43, "HSE06-D3(BJ)": 1.85}, "dipole_e_Å": 0.2}, {"state": "the path's end", "is": "a minimum", "energy_eV": -1.08, "lengths_Å": {"H67–C74": 1.09, "Ga73–Si49": 2.43, "Si49–H67": 3.66, "Ga73–C74": 3.12}, "bonded_neighbours_Å": {"Si49": "Si40 2.35, Si37 2.35, Si39 2.36, Ga73 2.43", "H67": "C74 1.09", "Ga73": "C78 1.97, C82 1.97, Si49 2.43", "C74": "H76 1.09, H75 1.09, H77 1.09, H67 1.09"}, "hirshfeld_charges_e": {"Si49": -0.04, "H67": 0.03, "Ga73": 0.36, "C74": -0.15}, "gap_eV": {"r²SCAN+rVV10": 1.42, "HSE06-D3(BJ)": 1.85}, "dipole_e_Å": 0.22}, {"state": "the surface after the step", "is": "a minimum", "lengths_Å": {"Ga73–Si49": 2.41}, "bonded_neighbours_Å": {"Si49": "Si40 2.35, Si39 2.35, Si37 2.35, Ga73 2.41", "Ga73": "C78 1.96, C82 1.96, Si49 2.41"}, "hirshfeld_charges_e": {"Si49": -0.04, "Ga73": 0.38}, "gap_eV": {"r²SCAN+rVV10": 1.42, "HSE06-D3(BJ)": 1.85}, "band_edges_from_the_vacuum_eV": {"r²SCAN+rVV10": {"highest_filled": -4.81, "lowest_empty": -3.39}, "HSE06-D3(BJ)": {"highest_filled": -5.08, "lowest_empty": -3.23}}, "dipole_e_Å": 0.16}, {"state": "the leaving gas", "is": "a molecule of CH₄", "lengths_Å": {"H67–C74": 1.09}, "bonded_neighbours_Å": {"H67": "C74 1.09", "C74": "H76 1.09, H77 1.09, H75 1.09, H67 1.09"}, "hirshfeld_charges_e": {"H67": 0.04, "C74": -0.16}, "homo_lumo_gap_eV": {"r²SCAN+rVV10": 9.67, "HSE06-D3(BJ)": 10.15}}]}, "structures": {"about": "Positions in Å of the reacting groups and the atoms that hold them, with the vacuum along +z. The slab is periodic in its plane, so two bonded atoms may be printed a cell apart. The minima and saddles are r²SCAN+rVV10's.", "the path's start": "Si37 5.76 5.55 13.77; Si39 7.69 2.21 13.77; Si40 9.62 5.56 13.77; Si49 7.69 4.44 14.50; H67 7.69 4.43 16.00; Ga73 7.70 4.43 18.17; C74 8.66 2.72 18.30; H75 8.11 1.90 17.82; H76 8.76 2.46 19.36; H77 9.66 2.77 17.87; C78 8.70 6.12 18.29; H79 8.89 6.34 19.35; H80 8.14 6.97 17.88; H81 9.67 6.06 17.80; C82 5.73 4.47 18.30; H83 5.30 5.34 17.80; H84 5.27 3.56 17.89; H85 5.46 4.53 19.36", "the saddle": "Si37 5.77 5.53 13.81; Si39 7.69 2.25 13.78; Si40 9.60 5.54 13.80; Si49 7.69 4.45 14.65; H67 7.91 3.65 16.30; Ga73 7.58 4.94 17.35; C74 8.19 2.90 17.71; H75 7.66 2.04 17.31; H76 7.93 2.99 18.78; H77 9.26 2.77 17.61; C78 9.13 5.98 17.93; H79 9.36 5.65 18.95; H80 8.92 7.05 17.96; H81 10.01 5.82 17.31; C82 5.71 5.07 17.89; H83 5.17 5.88 17.41; H84 5.19 4.14 17.71; H85 5.71 5.27 18.97", "the path's end": "Si37 5.78 5.53 13.77; Si39 7.69 2.24 13.80; Si40 9.59 5.54 13.78; Si49 7.69 4.45 14.63; H67 7.80 2.16 17.47; Ga73 7.55 4.77 17.03; C74 8.50 2.09 18.31; H75 8.71 1.03 18.47; H76 8.05 2.52 19.21; H77 9.43 2.61 18.07; C78 9.02 5.64 18.00; H79 9.14 5.17 18.98; H80 8.75 6.69 18.16; H81 9.97 5.62 17.47; C82 5.88 4.43 18.00; H83 5.18 5.25 17.83; H84 5.39 3.51 17.68; H85 6.08 4.37 19.08"}, "run_times": ["search for the step's paths with the learned potential PET-MAD and D3(BJ) (85 atoms): 1,390 s on 16 vCPUs (Intel Xeon).", "first guesses at the step's saddles with the learned potential PET-MAD and D3(BJ) (85 atoms): 346 s on 16 vCPUs (AMD EPYC).", "searches for saddles and their ends with a learned potential, and not DFT, 3 runs (85 atoms): 16 to 54 s each on one shared H100.", "relaxations with a learned potential, and not DFT, 2 runs (80 to 85 atoms): 13 to 27 s each on one shared H100.", "checks of the proposed structures with the learned potential PET-MAD and D3(BJ), 2 runs (85 atoms): 29 to 87 s each on 8 vCPUs (AMD EPYC).", "search for the lowest product with the learned potential PET-MAD and D3(BJ) (85 atoms): 254 s on 16 vCPUs (AMD EPYC).", "single points of a molecule or a capped cluster in HSE06-D3(BJ), ωB97M-V, r²SCAN+rVV10, in a triple-zeta basis, in PySCF, 7 runs (5 to 27 atoms): 18 to 329 s each on 8 vCPUs (Intel Xeon).", "CCSD(T) of a molecule or a capped cluster in a triple-zeta basis, with MP2 in a quadruple-zeta one, in PySCF, 3 runs (5 to 14 atoms): 11 to 74 s each on 8 vCPUs (Intel Xeon).", "CCSD(T) of a molecule or a capped cluster in a triple-zeta basis, with MP2 in a quadruple-zeta one, in PySCF, 4 runs (22 to 27 atoms): 373 to 1,165 s each on 16 vCPUs (AMD EPYC, Intel Xeon)."]}